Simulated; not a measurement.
{"formula": "RuPt4", "space_group": "R-3m", "property": "electric field gradients and quadrupole couplings", "method": {"name": "r²SCAN", "program": "dft", "known_error": "These runs use's own PAW data, which differ from the ground state's."}, "notes": ["The gradients are for atoms at rest. Vzz is the tensor's principal value of largest size. A coupling is the size of eQVzz/h, for the isotope's tabulated quadrupole moment Q (Stone, IAEA, INDC(NDS)-0833, 2021). A site's number counts its element's sites in the structure's order.", "Spin–orbit coupling is left out, which can move the gradients at and beside Pt. In our tests it moved some heavy elements' by next to nothing, and Bi's in Bi₂Se₃ by over half."], "caution": "Some of these results are doubtful; see the notes after them.", "values": {"sites": {"Ru": {"Vzz_1e21_V_per_m2": 1.61, "asymmetry": 0.0, "isotope": "101Ru", "quadrupole_coupling_size_MHz": 17.9, "highest_NQR_line_MHz": 5.38}, "Pt1": {"Vzz_1e21_V_per_m2": -1.04, "asymmetry": 0.0, "Vzz_axis": "along c"}, "Pt2": {"Vzz_1e21_V_per_m2": 7.57, "asymmetry": 0.0, "Vzz_axis": "along c"}}}, "structure": {"cell": {"a": 2.762, "c": 33.903}, "sites": [["Ru", "3a", 0, 0, 0], ["Pt", "6c", 0, 0, 0.2011], ["Pt", "6c", 0, 0, 0.397]], "relaxed_in": "r²SCAN", "starting_structure": "a calculated one from the Alexandria database"}, "ground_state": {"method": "r²SCAN", "program": "dft", "energy_above_hull_meV_per_atom": 20, "magnetic_order": "none"}, "notes_on_the_results": {"notes": ["By Löwdin's projections in the DFT code, Pt1's d orbitals hold 8.96 electrons, and dxy + dx²−y² − (dxz + dyz)/2 − dz² is −0.08, with z along the axis of Vzz; Pt2's d orbitals hold 8.88 electrons, and dxy + dx²−y² − (dxz + dyz)/2 − dz² is +0.11, with z along the axis of Vzz. These counts move charge from anions to cations, so they compare only between sites with like neighbours, and to about 0.03 electron. A positive imbalance makes Vzz more positive, but uneven p orbitals, which aren't counted, often outweigh it.", "The gradient at Pt1 and Pt2 is what is left of large parts that cancel.", "At Ru, a coarser mesh of k-points may change the gradient by up to a quarter, or by 0.04 × 10²¹ V/m² where it is small.", "We haven't compared a gradient at Pt1 and Pt2 with measurement, so the known error doesn't cover it."]}, "run_times": {"this_property": ["r²SCAN single point with electric field gradients (5 atoms, 5,400 k-points): 65 s on 4 vCPUs (Intel Xeon).", "r²SCAN single point with electric field gradients on a coarser k-mesh as a check (5 atoms, 2,738 k-points): 35 s on 4 vCPUs (Intel Xeon).", "r²SCAN single point (5 atoms, 1,568 k-points): 20 s on 4 vCPUs (AMD EPYC).", "Together these used 8.0 vCPU-minutes."]}}